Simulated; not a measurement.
{"formula": "Pt12CuSn3", "space_group": "P4/mmm", "property": "relaxed structure and formation energy", "method": {"name": "r²SCAN", "program": "our DFT code", "known_error": "On alloys and other crystals with few anions or none in our tests, it missed measured formation enthalpies by 0.05 eV per atom and volumes by 1.5% on average. Its competing phases and elements may have used any of our builds. Put on one zero, their energies agreed within 0.13 meV per atom in nine of ten, but about one magnetic run in fifty ended in another state."}, "notes": ["A learned potential took the relaxation's first steps, and DFT finished it. No distortion of lower symmetry was looked for, except any that an order of spins or orbitals brings, so the crystal may be unstable against one.", "The values with spin–orbit coupling rest on a further run, with no atom moved. All the others leave it out. In our tests on six compounds, our DFT code and VASP differed by 0.01 eV per atom on average in the coupling's effect on the formation energy.", "The hull is built from a list of measured and predicted phases of these elements, in the same method. Most of those were relaxed by a learned potential and then loosely by DFT, which in a few left the potential's cell as it was.", "In our tests the cohesive energies of 22 transition metals missed by 0.4 eV per atom on average, and a compound carries its elements' errors in proportion.", "The states at the Fermi level are averaged over about 0.1 eV.", "A label such as Pt1 counts that element's sites, in the structure's order.", "The formation energy is relative to fcc Pt, fcc Cu and grey Sn.", "Our list of phases has no other structure of this formula, so none was compared.", "r²SCAN puts grey tin, the reference for Sn, about 0.1 eV per atom too far below white tin, the metal (against the real difference in Mehl et al., arXiv:2010.07168). So a metal's formation energy can be about 0.1 eV too high for each Sn atom, as our fit to measured intermetallics also finds, with a wide scatter. That changes its energy above the hull only where elemental Sn is a competing phase."], "structure": {"cell": {"a": 3.984, "c": 15.965}, "sites": [["Pt", "1a", 0, 0, 0], ["Pt", "1b", 0, 0, 0.5], ["Pt", "2g", 0, 0, 0.247], ["Pt", "4i", 0, 0.5, 0.1169], ["Pt", "4i", 0, 0.5, 0.3726], ["Cu", "1c", 0.5, 0.5, 0], ["Sn", "1d", 0.5, 0.5, 0.5], ["Sn", "2h", 0.5, 0.5, 0.2403]], "relaxed_in": "r²SCAN", "before_relaxation": {"source": "a calculated one from the Alexandria database", "space_group": "P4/mmm", "cell": {"a": 4.03, "c": 16.074}, "sites": [["Pt", "1a", 0, 0, 0], ["Pt", "1b", 0, 0, 0.5], ["Pt", "2g", 0, 0, 0.2471], ["Pt", "4i", 0, 0.5, 0.117], ["Pt", "4i", 0, 0.5, 0.3726], ["Cu", "1c", 0.5, 0.5, 0], ["Sn", "1d", 0.5, 0.5, 0.5], ["Sn", "2h", 0.5, 0.5, 0.2405]]}}, "values": {"formation_energy_eV_per_atom": -0.313, "energy_above_hull_meV_per_atom": 17, "cohesive_energy_eV_per_atom": 5.43, "band_gap_eV": 0.0, "states_at_fermi_level_per_eV_per_atom": 0.66, "unenhanced_sommerfeld_coefficient_mJ_per_K2_per_mol_of_atoms": 1.55, "density_g_per_cm3": 18.09, "volume_Å3_per_atom": 15.84, "magnetic_order": "none", "formation_energy_with_spin_orbit_eV_per_atom": -0.282, "band_gap_with_spin_orbit_eV": 0.0, "states_at_fermi_level_with_spin_orbit_per_eV_per_atom": 0.55, "dimensions_of_bonding": 3, "is_polar": false, "nearest_neighbours_Å": {"Pt–Cu": 2.73, "Pt–Pt": 2.73, "Pt–Sn": 2.8}, "neighbours": {"Pt1": "8 Pt at 2.73 Å and 4 Cu at 2.82 Å [cuboctahedron]", "Pt2 and Pt3": "4 Sn at 2.82 Å and 8 Pt at 2.83 to 2.88 Å [cuboctahedron]", "Pt4": "8 Pt (2 at 2.73, 4 at 2.82 and 2 at 2.88 Å), 2 Cu at 2.73 Å and 2 Sn at 2.80 Å [cuboctahedron]", "Pt5": "8 Pt (4 at 2.82, 2 at 2.83 and 2 at 2.85 Å) and 4 Sn (2 at 2.85 and 2 at 2.90 Å) [cuboctahedron]", "Cu": "12 Pt (8 at 2.73 and 4 at 2.82 Å) [cuboctahedron]", "Sn1 and Sn2": "12 Pt at 2.80 to 2.90 Å [cuboctahedron]"}, "shortest_distances_of_other_pairs_Å": {"Cu–Sn": 3.84, "Cu–Cu": 3.98, "Sn–Sn": 3.98}, "lowest_mixture_of_other_formulas": [{"formula": "Pt3Sn", "space_group": "Pm-3m", "share_of_atoms": 0.75, "formation_energy_eV_per_atom": -0.393, "structure_is_from": "the Materials Project"}, {"formula": "Pt3Cu", "space_group": "Cmmm", "share_of_atoms": 0.25, "formation_energy_eV_per_atom": -0.141, "structure_is_from": "Alexandria"}], "energy_above_that_mixture_meV_per_atom": 17}, "notes_on_the_results": {"notes": ["The relaxed crystal is itself among the listed phases, one from Alexandria.", "No lower state came from starting with parallel or opposed spins."]}, "run_times": {"relaxation_and_ground_state": ["The learned potential PET-MAD, first guess at the structure, which DFT may not use (16 atoms): 17 s on 4 vCPUs (AMD EPYC).", "Our DFT code, r²SCAN single point, 3 runs (16 atoms): from 22 s (32 k-points, spin-polarised) to 25 s (196 k-points, light settings) on 4 vCPUs (Intel Xeon), summing to 71 s.", "Our DFT code, r²SCAN single point, 9 runs: from 13 s to 53 s (both of those: 16 atoms, 243 k-points, spin-polarised, light settings) on 16 vCPUs (Intel Xeon), summing to 4.3 min.", "Our DFT code, r²SCAN relaxation (16 atoms, 196 k-points, 5 steps): 16 s on 16 vCPUs (Intel Xeon).", "Our DFT code, r²SCAN single point with band energies (16 atoms, 196 k-points, bands at 111 k-points): 24 s on 16 vCPUs (Intel Xeon).", "Our DFT code, r²SCAN single point with density of states (16 atoms, 98 k-points, 784-point k-mesh for the density of states): 15 s on 16 vCPUs (Intel Xeon).", "Our DFT code, r²SCAN+SOC single point with density of states (16 atoms, 98 k-points, 784-point k-mesh for the density of states): 82 s on 16 vCPUs (Intel Xeon).", "Together these used 1.9 vCPU-hours."]}}